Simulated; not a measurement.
{"material": "amorphous SiO₂/largely crystalline HfO₂ with an oxide layer of 75% C and 25% Ag", "family": "dipole layers between amorphous silica and largely crystalline hafnia", "design": {"dopant": "C", "codopant": "Ag", "share": 25}, "added_cations_1e14_per_cm2": {"Ag": 1.81, "C": 5.44}, "method": "Learned potentials made this structure. NEP89 quenched the two films, and PET-MAD relaxed them, and then, with every mass set to 25 u, melted the middle of the stack at 5000 K, held it at 3200 K for 4.5 ps, cooled it to 1400 K in 9 ps and then to 100 K, and relaxed it. r²SCAN at 500 eV (PAW, Γ point, dipole correction) then relaxed it for up to 12 steps, towards 0.12 eV/Å. Atoms tagged 0 stayed where the potentials put them, and those tagged 2 moved as one body. The undoped stacks' and crystalline oxides' values were calculated beforehand in the DFT code, with the same PAW files. A threshold shift is the vacuum step of a blank, which is the same stack with a layer of HfO₂, less this stack's. In trials with C alone, no chain of bonds joined the silica to the hafnia in 12 of 16 cells. The shift of such a cell is that of two separate faces with the oxide between them, and not of a bonded gate stack. About half of the carbon was free CO₂.", "check_against_measurements": "This method missed its check: for six elements, differences between mean shifts were 0.32 V off, where 0.25 was allowed and predicting no change gives 0.44. That supports a large change's direction, and not its size. The other quantities are unchecked. No measured shift was compared for Ag. No measured shift was compared for C.", "limits": "There is no silicon channel, gate metal or fixed charge, and the layer was put at the interface by hand. The potentials have no explicit long-range electrostatics. PET-MAD's energies favour large dipoles more than r²SCAN's do, so it probably exaggerates differences between layers. The slab's free faces can set its gap. The melt's height is fixed by an assumed volume for each oxide, which the added thickness mostly repeats.", "note": "This is one small glass. Its step scatters from glass to glass by 0.6 to 1.2 V, depending on the layer, so only the mean of many is a prediction. A state's shares are as the DFT code divides it among the atoms, and another division would give other shares.", "zero_of_the_shifts": "The blank only adds HfO₂ to HfO₂, which should shift nothing, yet its vacuum step lies 0.26 ± 0.05 V from that of the stack with no layer, for an unknown cause. So the zero of these shifts is unsure by about that much, and those from the blank were mostly more negative than the measured ones.", "threshold_shift_of_all_cells_V": {"mean": -0.97, "standard_error": 0.121, "cells": 117, "mean_from_the_stack_with_no_layer": -0.696}, "left_out_of_the_mean_because": "the gap was under 0.2 eV", "r2SCAN": {"vacuum_step_hafnia_less_silica_eV": 1.788, "slab_gap_eV": 0.021, "highest_filled_state_shares": {"Si": 0.0, "O": 0.95, "Hf": 0.04, "C": 0.0, "Ag": 0.0}, "lowest_empty_state_shares": {"Si": 0.59, "O": 0.4, "Hf": 0.0, "C": 0.0, "Ag": 0.0}, "threshold_shift_V": -3.18, "largest_force_left_eV_per_angstrom": 1.558, "dopants": {"Ag": {"effective_coordination_number": 3.59, "oxygen_bond_angstrom": 2.289, "share_of_its_oxygens_on_Si": 0.33, "share_of_its_oxygens_on_Hf": 0.56}, "C": {"effective_coordination_number": 2.46, "oxygen_bond_angstrom": 1.228, "share_of_its_oxygens_on_Si": 0.0, "share_of_its_oxygens_on_Hf": 0.47}}, "Si_O_Si_bridges": 47, "oxygens_on_one_Si": 1, "O_O_bonds": 0}, "structure_from_the_learned_potentials": {"cell_angstrom": [10.5, 10.5, 30.0], "elements": "Si O O O O O O O O O Si Si O Si O O O O O Si O O Si Si Si O O Si O O O O O Si Si Si Si O O O Si O Si O O Si O Si O O O O O O O Si Si O O Si O Si Si O O Si O O O O O Si Hf Hf O Hf Hf O O O Hf O Hf O O O O O O O O O O O Hf Hf O O O O O O O O O O O Hf O O O Hf O Hf Hf O Hf O O Hf O Hf Hf O O Hf O O Hf O O Hf Hf O Hf O O O Hf O Hf O O Hf C O O Ag O O O C O O O C O C O O O Ag C O C", "tags": "010010000000111110100001100110100011110101010110101010110010011000011110111212122212222222211122112221121221121212111212122211122111212111121221111111111111111111111", "positions_angstrom": [[1.001, 0.464, 6.316], [0.823, 9.408, 10.079], [0.733, 9.462, 5.69], [10.414, 1.648, 5.975], [2.719, 9.184, 12.005], [9.079, 9.995, 8.654], [3.467, 5.588, 7.528], [7.79, 6.24, 5.328], [2.524, 7.428, 5.703], [0.857, 7.606, 7.641], [3.625, 1.691, 6.78], [9.263, 5.832, 5.911], [9.113, 2.142, 12.305], [4.193, 9.681, 11.661], [6.333, 2.303, 12.263], [8.336, 6.147, 14.605], [7.349, 6.881, 12.12], [1.061, 4.887, 7.878], [0.498, 0.158, 12.308], [0.24, 6.236, 8.271], [2.949, 3.075, 7.267], [9.174, 3.035, 8.008], [0.988, 7.881, 6.039], [8.265, 5.852, 13.049], [2.32, 3.83, 11.287], [4.939, 6.402, 5.38], [7.831, 2.153, 5.95], [0.015, 1.581, 11.652], [0.133, 6.328, 9.883], [4.55, 7.909, 7.46], [4.95, 1.916, 10.117], [6.599, 3.22, 8.008], [0.977, 0.293, 7.922], [2.572, 4.368, 8.141], [7.765, 3.016, 12.119], [0.031, 10.48, 9.174], [0.454, 6.293, 11.494], [7.455, 9.029, 10.517], [10.41, 6.859, 5.318], [5.337, 8.566, 12.057], [3.802, 6.824, 6.495], [7.878, 3.539, 10.504], [9.294, 2.764, 6.384], [7.633, 4.352, 12.945], [5.089, 1.95, 6.112], [6.51, 7.84, 11.129], [2.692, 3.994, 9.709], [7.906, 3.385, 8.985], [1.163, 2.734, 11.658], [3.947, 0.714, 8.013], [4.376, 0.643, 12.346], [9.305, 6.053, 7.535], [10.206, 1.296, 10.078], [6.349, 5.993, 7.49], [1.745, 5.296, 11.75], [4.812, 2.085, 11.73], [7.565, 9.588, 8.984], [6.233, 4.165, 5.553], [0.605, 7.805, 12.074], [6.339, 5.727, 5.883], [6.504, 0.295, 8.758], [4.967, 0.572, 9.216], [1.14, 9.279, 11.668], [2.498, 0.951, 5.868], [7.126, 8.416, 7.965], [6.422, 2.822, 6.421], [9.533, 4.225, 5.659], [9.692, 5.686, 12.277], [5.82, 7.122, 9.825], [3.71, 3.267, 11.995], [4.424, 9.816, 10.065], [5.906, 7.376, 8.195], [1.675, 3.245, 20.496], [3.788, 5.629, 19.446], [8.582, 1.716, 18.675], [8.834, 7.126, 24.253], [7.089, 5.492, 19.473], [1.83, 8.381, 22.669], [3.663, 9.666, 21.131], [1.834, 0.406, 22.863], [3.583, 9.793, 23.152], [5.333, 8.381, 22.671], [8.789, 2.732, 20.433], [0.086, 5.977, 24.676], [3.583, 3.17, 24.624], [8.833, 5.654, 22.867], [0.083, 8.416, 24.625], [5.332, 3.13, 22.667], [7.079, 3.169, 24.623], [7.082, 8.419, 24.628], [3.584, 0.73, 24.677], [4.029, 6.329, 17.494], [5.397, 4.364, 19.057], [0.054, 9.672, 21.068], [3.583, 4.542, 23.152], [0.083, 9.791, 23.155], [8.498, 0.675, 15.07], [5.627, 1.859, 18.62], [0.084, 3.168, 24.622], [7.082, 0.729, 24.682], [1.834, 3.131, 22.667], [5.618, 6.676, 20.146], [3.326, 1.629, 20.358], [3.584, 5.979, 24.68], [3.606, 4.274, 20.999], [8.832, 8.381, 22.671], [5.335, 0.405, 22.863], [7.148, 1.878, 17.474], [8.773, 4.363, 18.948], [5.332, 5.656, 22.864], [0.135, 2.03, 20.611], [7.083, 9.792, 23.157], [10.085, 3.692, 15.17], [1.835, 7.126, 24.25], [8.479, 5.232, 16.439], [7.373, 6.445, 17.54], [8.934, 8.633, 20.398], [8.832, 0.405, 22.868], [3.221, 7.426, 20.075], [5.334, 1.877, 24.251], [7.085, 4.256, 21.035], [8.833, 1.877, 24.252], [5.333, 7.127, 24.253], [7.082, 5.98, 24.677], [5.541, 9.053, 18.588], [6.944, 8.515, 17.394], [8.637, 6.668, 20.182], [0.084, 0.729, 24.678], [1.834, 1.878, 24.25], [8.448, 8.96, 18.516], [0.482, 7.626, 19.622], [5.234, 8.602, 20.48], [7.082, 4.542, 23.152], [7.092, 9.301, 21.008], [0.084, 4.542, 23.151], [5.336, 7.567, 16.2], [7.073, 1.775, 20.889], [10.219, 5.736, 17.248], [1.862, 8.878, 20.486], [1.836, 5.656, 22.86], [10.4, 5.742, 19.321], [3.579, 8.42, 24.622], [8.832, 3.131, 22.668], [5.443, 2.746, 20.433], [0.426, 2.902, 15.018], [2.299, 10.458, 19.146], [7.465, 3.58, 16.48], [1.441, 6.489, 16.406], [1.836, 4.906, 19.156], [1.265, 2.14, 14.81], [4.862, 5.774, 13.303], [2.591, 1.183, 19.334], [3.247, 7.187, 15.598], [2.07, 2.116, 18.646], [3.927, 10.273, 15.308], [7.862, 10.267, 15.569], [7.942, 8.983, 15.389], [4.183, 7.031, 16.439], [0.081, 4.551, 21.001], [4.275, 4.213, 14.915], [1.706, 9.666, 15.012], [5.914, 8.333, 14.229], [2.813, 9.968, 15.176], [6.901, 0.032, 16.506], [4.564, 4.998, 14.118]]}, "structure_after_r2SCAN": {"cell_angstrom": [10.5, 10.5, 30.0], "elements": "Si O O O O O O O O O Si Si O Si O O O O O Si O O Si Si Si O O Si O O O O O Si Si Si Si O O O Si O Si O O Si O Si O O O O O O O Si Si O O Si O Si Si O O Si O O O O O Si Hf Hf O Hf Hf O O O Hf O Hf O O O O O O O O O O O Hf Hf O O O O O O O O O O O Hf O O O Hf O Hf Hf O Hf O O Hf O Hf Hf O O Hf O O Hf O O Hf Hf O Hf O O O Hf O Hf O O Hf C O O Ag O O O C O O O C O C O O O Ag C O C", "tags": "010010000000111110100001100110100011110101010110101010110010011000011110111212122212222222211122112221121221121212111212122211122111212111121221111111111111111111111", "positions_angstrom": [[1.001, 0.464, 6.316], [0.82, 9.337, 10.049], [0.733, 9.462, 5.69], [10.414, 1.648, 5.975], [2.754, 9.11, 11.926], [9.079, 9.995, 8.654], [3.467, 5.588, 7.528], [7.79, 6.24, 5.328], [2.524, 7.428, 5.703], [0.857, 7.606, 7.641], [3.625, 1.691, 6.78], [9.263, 5.832, 5.911], [9.257, 2.105, 12.308], [4.227, 9.647, 11.692], [6.321, 2.219, 12.325], [8.166, 6.466, 14.317], [7.323, 6.734, 11.856], [1.061, 4.887, 7.878], [0.594, 0.111, 12.287], [0.24, 6.236, 8.271], [2.949, 3.075, 7.267], [9.174, 3.035, 8.008], [0.988, 7.881, 6.039], [8.24, 5.802, 12.856], [2.39, 3.82, 11.291], [4.939, 6.402, 5.38], [7.831, 2.153, 5.95], [0.12, 1.552, 11.648], [0.17, 6.33, 9.876], [4.55, 7.909, 7.46], [4.926, 1.89, 10.152], [6.599, 3.22, 8.008], [0.977, 0.293, 7.922], [2.572, 4.368, 8.141], [7.807, 2.828, 12.148], [0.045, 10.449, 9.179], [0.496, 6.26, 11.484], [7.435, 9.019, 10.504], [10.41, 6.859, 5.318], [5.36, 8.522, 12.088], [3.802, 6.824, 6.495], [7.814, 2.925, 10.442], [9.294, 2.764, 6.384], [7.706, 4.283, 12.787], [5.089, 1.95, 6.112], [6.464, 7.835, 11.078], [2.73, 3.999, 9.7], [7.906, 3.385, 8.985], [1.285, 2.684, 11.645], [3.947, 0.714, 8.013], [4.356, 0.607, 12.382], [9.305, 6.053, 7.535], [10.327, 1.271, 10.075], [6.349, 5.993, 7.49], [1.793, 5.28, 11.736], [4.824, 2.05, 11.771], [7.565, 9.588, 8.984], [6.233, 4.165, 5.553], [0.639, 7.766, 12.07], [6.339, 5.727, 5.883], [6.504, 0.295, 8.758], [4.97, 0.572, 9.227], [1.182, 9.226, 11.634], [2.498, 0.951, 5.868], [7.126, 8.416, 7.965], [6.422, 2.822, 6.421], [9.533, 4.225, 5.659], [9.735, 5.637, 12.236], [5.727, 7.14, 9.795], [3.774, 3.284, 12.0], [4.476, 9.812, 10.093], [5.906, 7.376, 8.195], [1.155, 4.909, 20.104], [3.273, 7.292, 19.027], [7.976, 3.112, 18.485], [8.318, 8.793, 23.844], [6.569, 7.093, 19.093], [1.315, 10.048, 22.259], [3.151, 11.34, 20.706], [1.318, 2.073, 22.454], [3.067, 11.46, 22.743], [4.817, 10.048, 22.261], [8.287, 4.35, 20.11], [-0.429, 7.644, 24.267], [3.067, 4.837, 24.214], [8.318, 7.321, 22.457], [-0.432, 10.083, 24.216], [4.816, 4.797, 22.258], [6.564, 4.836, 24.213], [6.567, 10.086, 24.219], [3.069, 2.396, 24.268], [3.511, 7.914, 17.062], [4.864, 5.952, 18.683], [-0.476, 11.302, 20.642], [3.068, 6.208, 22.743], [-0.432, 11.458, 22.745], [7.642, 1.877, 14.258], [4.931, 3.289, 18.465], [-0.432, 4.835, 24.212], [6.567, 2.396, 24.272], [1.318, 4.798, 22.258], [5.16, 8.366, 19.61], [2.698, 3.294, 20.002], [3.068, 7.646, 24.27], [3.112, 5.917, 20.585], [8.317, 10.048, 22.261], [4.82, 2.072, 22.453], [6.458, 3.07, 17.36], [8.26, 5.859, 18.501], [4.816, 7.322, 22.454], [-0.366, 3.68, 20.2], [6.567, 11.458, 22.747], [9.744, 4.425, 16.25], [1.319, 8.793, 23.841], [8.031, 6.257, 16.413], [6.855, 7.753, 17.055], [8.414, 10.225, 19.999], [8.317, 2.072, 22.458], [2.749, 9.087, 19.675], [4.818, 3.543, 23.841], [6.598, 5.88, 20.635], [8.317, 3.544, 23.843], [4.817, 8.793, 23.843], [6.566, 7.647, 24.267], [5.018, 10.689, 18.128], [6.361, 9.877, 17.016], [8.137, 8.239, 19.752], [-0.432, 2.396, 24.268], [1.319, 3.545, 23.841], [7.852, 10.438, 18.106], [-0.01, 9.258, 19.219], [4.719, 10.284, 20.053], [6.566, 6.209, 22.743], [6.582, 10.957, 20.569], [-0.431, 6.209, 22.742], [4.845, 8.97, 15.639], [6.503, 3.447, 20.565], [9.741, 7.253, 16.874], [1.348, 10.537, 20.099], [1.32, 7.323, 22.451], [9.929, 7.405, 18.895], [3.064, 10.087, 24.213], [8.317, 4.797, 22.259], [4.807, 4.423, 20.096], [0.04, 3.696, 15.79], [1.712, 12.138, 18.737], [6.778, 4.703, 16.336], [1.01, 7.639, 15.811], [1.352, 6.574, 18.775], [0.818, 2.994, 15.273], [5.169, 5.802, 14.096], [2.017, 2.857, 18.93], [2.904, 8.135, 14.93], [1.559, 3.802, 18.206], [3.105, 11.675, 15.786], [7.211, 11.534, 15.043], [7.418, 10.246, 15.108], [3.739, 8.326, 15.86], [-0.461, 6.199, 20.574], [3.916, 4.273, 15.359], [1.05, 10.596, 15.892], [6.693, 8.177, 14.162], [2.076, 11.146, 15.851], [6.389, 1.398, 16.064], [4.562, 5.042, 14.753]]}, "run_times": ["melt and quench of 2 cells with the learned potential PET-MAD, 64 runs (165 atoms): 2,186 to 5,695 s each on 4 vCPUs (AMD EPYC, Intel Xeon).", "r²SCAN relaxation, 126 runs (165 atoms): 220 to 1,682 s each on 16 vCPUs (AMD EPYC, Intel Xeon).", "HSE06 single point, 4 runs (165 atoms): 579 to 944 s each on 16 vCPUs (AMD EPYC, Intel Xeon)."]}